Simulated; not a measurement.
{"formula": "Na4CdH6", "space_group": "Cc", "property": "electric field gradients and quadrupole couplings", "method": {"name": "r²SCAN", "program": "dft", "known_error": "In our tests on 74 crystals, 83 quadrupole couplings of various elements lay typically 10% from the measured ones, and within 25% four times in five, though small ones can be far off."}, "notes": ["The gradients are for atoms at rest. Vzz is the tensor's principal value of largest size. A coupling is the size of eQVzz/h, for the isotope's tabulated quadrupole moment Q (Stone, IAEA, INDC(NDS)-0833, 2021). A site's number counts its element's sites in the structure's order.", "Our tests had no ²H.", "The remaining notes are on the crystal's structure and ground state.", "The gap in r²SCAN is typically 20 to 30% too narrow, by our tests."], "caution": "Some of these results are doubtful; see the notes after them.", "values": {"sites": {"Na1": {"Vzz_1e21_V_per_m2": -1.17, "asymmetry": 0.36, "Vzz_axis": "at 21° to the line to its nearest atom, an H", "isotope": "23Na", "quadrupole_coupling_size_MHz": 2.95, "highest_NQR_line_MHz": 1.51}, "Na2": {"Vzz_1e21_V_per_m2": -0.77, "asymmetry": 0.65, "Vzz_axis": "at 21° to the line to its nearest atom, an H", "isotope": "23Na", "quadrupole_coupling_size_MHz": 1.92, "highest_NQR_line_MHz": 1.03}, "Na3": {"Vzz_1e21_V_per_m2": 0.77, "asymmetry": 0.81, "Vzz_axis": "towards a neighbouring H", "isotope": "23Na", "quadrupole_coupling_size_MHz": 1.94, "highest_NQR_line_MHz": 1.07}, "Na4": {"Vzz_1e21_V_per_m2": -0.52, "asymmetry": 0.4, "Vzz_axis": "at 19° to the line to its nearest atom, an H", "isotope": "23Na", "quadrupole_coupling_size_MHz": 1.31, "highest_NQR_line_MHz": 0.674}, "Cd": {"Vzz_1e21_V_per_m2": -4.4, "asymmetry": 0.98}, "H1": {"Vzz_1e21_V_per_m2": -0.087, "asymmetry": 0.1, "isotope": "2H", "quadrupole_coupling_size_MHz": 0.006, "highest_NQR_line_MHz": 0.0047}, "H2": {"Vzz_1e21_V_per_m2": 0.53, "asymmetry": 0.16, "isotope": "2H", "quadrupole_coupling_size_MHz": 0.037, "highest_NQR_line_MHz": 0.029}, "H3": {"Vzz_1e21_V_per_m2": 0.49, "asymmetry": 0.17, "isotope": "2H", "quadrupole_coupling_size_MHz": 0.034, "highest_NQR_line_MHz": 0.027}, "H4": {"Vzz_1e21_V_per_m2": 0.44, "asymmetry": 0.19, "isotope": "2H", "quadrupole_coupling_size_MHz": 0.03, "highest_NQR_line_MHz": 0.024}, "H5": {"Vzz_1e21_V_per_m2": 0.064, "asymmetry": 0.86, "isotope": "2H", "quadrupole_coupling_size_MHz": 0.0044, "highest_NQR_line_MHz": 0.0043}, "H6": {"Vzz_1e21_V_per_m2": 0.6, "asymmetry": 0.35, "isotope": "2H", "quadrupole_coupling_size_MHz": 0.041, "highest_NQR_line_MHz": 0.035}}}, "structure": {"cell": {"a": 11.107, "b": 6.164, "c": 11.318, "beta": 113.04}, "sites": [["Na", "4a", 0, 0.1167, 0], ["Na", "4a", 0.0401, 0.375, 0.2988], ["Na", "4a", 0.2167, 0.3005, 0.6282], ["Na", "4a", 0.3385, 0.1199, 0.9729], ["Cd", "4a", 0.2841, 0.2344, 0.2352], ["H", "4a", 0.0241, 0.2348, 0.4734], ["H", "4a", 0.201, 0.0012, 0.764], ["H", "4a", 0.2137, 0.291, 0.0628], ["H", "4a", 0.2429, 0.4785, 0.3073], ["H", "4a", 0.3954, 0.1899, 0.5972], ["H", "4a", 0.4588, 0.21, 0.3064]], "relaxed_in": "r²SCAN", "starting_structure": "a calculated one from the Alexandria database"}, "ground_state": {"method": "r²SCAN", "program": "dft", "energy_above_hull_meV_per_atom": 43, "magnetic_order": "none"}, "notes_on_the_results": {"notes": ["Where the asymmetry is near 1, Vzz's sign and axis say little."]}, "run_times": {"this_property": ["r²SCAN single point with electric field gradients (22 atoms, 108 k-points): 9 s on 16 vCPUs (Intel Xeon)."]}}